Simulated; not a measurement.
{"formula": "TiTa2W2Mo4", "space_group": "C2/m", "property": "orbital make-up of the electronic states", "method": {"name": "r²SCAN, with Löwdin's projections of the states", "program": "our DFT code", "known_error": "In our tests on 61 crystals, our DFT code and VASP agreed within 0.05 eV on a centre and 1 point on a share nine times in ten, but another choice of orbitals often changes a share by 10 to 60% of itself, and typically moves a centre by 0.1 eV, or by 0.3 for an early metal's d and 0.7 for a metal's p."}, "notes": ["Our DFT code projects the states on free atoms' orbitals, made orthogonal by Löwdin's method, and our own script averages over energy, so counts and shares are approximate.", "A shell's centre is the mean energy of the middle 80% of its filled states, over all its element's atoms, and its marks are the means around their 10% and 90% points. Its count includes its share of the bonds, so a formally empty shell has one too.", "Energies are from the Fermi level, and states are counted down to −17 eV. A shell may have gaps between its marks, so its centre is a mean and needn't be a level. Weight in a distant band can pull a mark far out, and the centre too.", "Densities of states are of both spins, and are converged to about 5%, except beside narrow peaks and in dips. Those at the Fermi level are averaged over about 0.1 eV, so beside a steep edge they take in its tail.", "The rest of the states lies in shells that aren't named, such as most elements' outer s, or in no orbital, as between the atoms. Most metals' empty p shells aren't projected on, so their neighbours' counts and shares take in part of that weight.", "These states are calculated without spin–orbit coupling, which would split Ta 5d and W 5d."], "structure": {"cell": {"a": 13.579, "b": 3.176, "c": 7.101, "beta": 108.23}, "sites": [["Ti", "2a", 0, 0, 0], ["Ta", "4i", 0.1092, 0, 0.6664], ["W", "4i", 0.3291, 0, 0.9952], ["Mo", "4i", 0.2183, 0, 0.3318], ["Mo", "4i", 0.441, 0, 0.6678]], "relaxed_in": "r²SCAN", "starting_structure": "a calculated one from the Alexandria database"}, "values": {"filled_shells": {"Ti 3d": {"electrons_per_atom": 2.8, "centre_eV": -1.51, "lower_mark_eV": -3.6, "upper_mark_eV": -0.3}, "Ta 5d": {"electrons_per_atom": 3.9, "centre_eV": -2.28, "lower_mark_eV": -4.2, "upper_mark_eV": -0.6}, "W 5d": {"electrons_per_atom": 5.0, "centre_eV": -2.31, "lower_mark_eV": -4.3, "upper_mark_eV": -0.6}, "Mo 4d": {"electrons_per_atom": 5.3, "centre_eV": -2.27, "lower_mark_eV": -4.2, "upper_mark_eV": -0.7}}, "states_at_the_fermi_level_per_eV_per_atom": 0.5, "mean_states_per_eV_per_atom_in_ranges_from_the_fermi_level": {"−1.5 to 0 eV": 1.18, "−0.3 to 0 eV": 0.65, "0 to 0.3 eV": 0.45, "0 to 1.5 eV": 0.48}, "shares_at_the_fermi_level_percent": {"Mo 4d": 35, "W 5d": 17, "Ta 5d": 15, "Ti 3d": 12, "the rest": 21}, "states_at_the_fermi_level_per_eV_per_atom_of_its_element": {"Ti 3d": 0.54, "Ta 5d": 0.35, "W 5d": 0.38, "Mo 4d": 0.39}}, "ground_state": {"method": "r²SCAN", "program": "our DFT code", "energy_above_hull_meV_per_atom": 29, "magnetic_order": "none"}, "notes_on_the_results": {"notes": ["Within 1.5 eV of the Fermi level the density of states, per eV and atom and averaged over about 0.1 eV, is highest (1.58) at −0.90 eV. It stays above half of that from −2.73 to −0.28 eV, which reaches beyond those 1.5 eV. Within 1.5 eV of the Fermi level it is lowest (0.38) at +0.50 eV."]}, "run_times": {"this_property": ["Our DFT code, r²SCAN single point with density of states (9 atoms, 864 k-points, 4,410-point k-mesh for the density of states): 82 s on 16 vCPUs (AMD EPYC)."]}}